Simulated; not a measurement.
{"material": "amorphous Sn₃₉Ga₃₇In₂₄ oxide", "nominal_atomic_percent": {"Ga": 13.73, "In": 8.91, "O": 62.89, "Sn": 14.47}, "how_its_cells_were_made": "The learned potential PET-MAD-S 1.6 cooled 6 melts of about 98 atoms (starting temperature 3200 to 4300 K) at 71 to 94 K/ps, with its pressure corrected to DFT's, to 45% of their starting temperature, and then to 300 K in a few ps. VASP, in r²SCAN+rVV10 without spin, then relaxed each glass's atoms and volume at 0 K. Springs kept the hot anions from pairing. So fast a quench leaves more disorder than a real glass has, and the composition may really crystallise or unmix.", "cell": "Number 1 of 6. One cell's values scatter about the glass's.", "atoms_in_the_cell": {"Ga": 13, "In": 9, "O": 61, "Sn": 14}, "structure": {"method": "A learned potential's quench, last relaxed in r²SCAN+rVV10 by our DFT code.", "cubic_cell_side_angstrom": 10.648, "positions_angstrom": {"Ga": [[0.32, 0.69, 9.25], [2.35, 0.87, 7.16], [5.16, 3.82, 3.69], [6.99, 6.02, 1.73], [2.57, 4.11, 6.31], [1.43, 6.68, 7.08], [8.39, 1.37, 4.33], [5.56, 5.75, 6.54], [7.31, 9.2, 1.07], [3.59, 6.47, 4.33], [8.64, 6.92, 6.81], [10.21, 5.44, 1.35], [4.49, 8.72, 7.15]], "In": [[4.62, 0.16, 4.88], [7.77, 10.16, 6.91], [0.91, 3.89, 3.38], [8.06, 4.71, 4.6], [3.73, 9.24, 1.95], [5.28, 3.85, 10.15], [1.49, 3.75, 9.4], [5.25, 0.2, 9.83], [10.38, 2.4, 6.49]], "O": [[0.79, 0.37, 1.74], [7.9, 10.38, 4.85], [7.5, 8.06, 10.24], [9.57, 1.6, 10.26], [7.78, 1.9, 2.65], [0.4, 8.9, 3.4], [1.82, 6.82, 4.96], [9.53, 0.72, 7.67], [7.24, 7.74, 2.41], [3.62, 7.3, 2.61], [4.09, 0.55, 1.11], [8.64, 6.24, 8.64], [1.86, 4.98, 7.78], [8.91, 10.02, 1.72], [4.34, 9.17, 9.03], [7.29, 3.2, 9.95], [0.69, 7.43, 8.74], [10.07, 7.35, 0.78], [5.79, 3.94, 5.46], [5.58, 7.24, 7.82], [10.62, 4.83, 10.22], [3.01, 10.12, 3.73], [10.37, 6.5, 6.28], [3.45, 2.48, 6.51], [8.54, 7.7, 4.93], [8.82, 8.55, 7.61], [3.69, 4.82, 3.18], [10.22, 3.39, 1.88], [3.16, 4.13, 0.18], [7.11, 10.59, 8.86], [3.87, 10.54, 6.75], [8.78, 2.91, 5.24], [1.64, 1.96, 10.48], [5.38, 8.81, 0.7], [5.58, 5.8, 0.48], [1.83, 10.4, 8.63], [1.16, 2.15, 8.01], [3.76, 5.46, 5.93], [9.8, 5.58, 3.47], [6.79, 0.39, 0.64], [4.75, 2.06, 9.06], [5.0, 2.93, 1.51], [1.03, 3.76, 5.39], [2.8, 7.93, 7.37], [3.43, 6.9, 10.16], [10.12, 1.29, 3.69], [2.05, 8.85, 0.67], [5.39, 4.53, 8.11], [6.95, 1.7, 6.99], [1.15, 0.76, 5.73], [10.33, 9.66, 10.04], [2.23, 2.22, 3.07], [5.35, 7.06, 4.84], [7.43, 5.68, 6.28], [5.92, 9.32, 6.01], [5.21, 1.91, 3.91], [6.66, 4.8, 3.08], [8.38, 5.29, 0.82], [1.35, 5.52, 2.0], [5.69, 9.94, 3.21], [9.17, 3.35, 8.07]], "Sn": [[8.1, 1.71, 8.79], [6.79, 8.47, 4.28], [8.76, 4.55, 9.59], [2.97, 2.22, 1.23], [5.45, 7.48, 9.83], [1.23, 0.35, 3.78], [10.55, 7.22, 4.39], [5.34, 2.79, 7.14], [3.21, 5.86, 1.3], [2.28, 8.52, 9.32], [0.11, 9.14, 1.35], [9.44, 7.92, 9.46], [5.94, 1.21, 2.17], [9.6, 1.47, 1.64]]}}, "density": {"method": "The volume that VASP's r²SCAN+rVV10 gave after the learned potential's quench.", "known_error": "It was 4% from the measured density (root mean square) in 45 oxide glasses and dense films.", "g_per_cm3": 6.3}, "thermal_conductivity": {"method": "Calculated by the harmonic theory of Allen and Feldman, in r²SCAN+rVV10 without spin, by our plane-wave PAW DFT code. That relaxed the cell's atoms again at its volume, to 0.003 eV/Å, and found its force constants by perturbation theory, at 500 eV and Γ. They were interpolated to 4×4×4 wavevectors, with the long-ranged forces of the Born charges. A mode's diffusivity sums its couplings to the others by the heat flux, and we gave that sum's delta function a Gaussian's standard deviation of 1.1 meV, which is four spacings of the lower half of the modes. The modes have Bose–Einstein statistics, and the structure is frozen at every temperature. Anharmonicity, the long free paths of sound waves, any electrons' heat and a film's interfaces are left out.", "known_error": "It usually reads low, and it failed its check on films. For about 55 bulk oxide glasses at room temperature, it gave a median 0.8 of the measured value, and 0.65 to 1.1 for eight in ten. About a quarter of those were measured as diffusivities, which we multiplied by our own heat capacities. For 19 oxide and nitride films the median was 0.8 too, but that range was 0.5 to 1.6, and it predicted the changes between one laboratory's films no better than assuming none. In–Zn and In–Ga–Zn oxides read 0.45 to 0.75, and no oxide of Hf or Zr could be checked. Other temperatures are nearly unchecked, and the cold values can be much lower still, as Si₃N₄'s was at 100 K.", "at_300_k_w_per_m_k": 0.84, "along_x_y_and_z_at_300_k_w_per_m_k": [0.821, 0.804, 0.895], "by_temperature_w_per_m_k": {"100 K": 0.451, "150 K": 0.605, "200 K": 0.712, "250 K": 0.787, "300 K": 0.84, "400 K": 0.906, "500 K": 0.942, "600 K": 0.964}}, "dielectric_response": {"method": "Perturbation theory in r²SCAN+rVV10 by our DFT code, on a shifted 2×2×2 mesh, with the ions' part from the harmonic modes at Γ. One soft mode can dominate that part in a cell.", "known_error": "These weren't themselves checked against measurements. In 356 oxide cells both constants were a median 2% above those of a method in VASP, whose static constant erred by about 25% against measured oxides. That one was 1.6 to 1.8 times too high for five of nine films with much La or Zr, and only 0.4 to 0.6 of the four highest measured constants, those of Nb₂O₅, SrTa₂O₆, LaLuO₃ and a bismuth borate.", "electronic_dielectric_constant": 4.16, "static_dielectric_constant": 14.4, "mean_born_charges_e": {"Ga": 3.16, "In": 3.3, "O": -2.08, "Sn": 4.0}}, "run_times": ["r²SCAN+rVV10 relaxation, perturbation theory with a field and Allen–Feldman sums in our DFT code (97 atoms): 529 s on 16 vCPUs (AMD EPYC)."]}